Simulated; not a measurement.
{"material": "amorphous SiO₂/largely crystalline HfO₂ with an oxide layer of 75% Dy and 25% Ta", "family": "dipole layers between amorphous silica and largely crystalline hafnia", "design": {"dopant": "Dy", "codopant": "Ta", "share": 25}, "added_cations_1e14_per_cm2": {"Dy": 5.44, "Ta": 1.81}, "method": "Learned potentials made this structure. NEP89 quenched the two films, and PET-MAD relaxed them, and then, with every mass set to 25 u, melted the middle of the stack at 5000 K, held it at 3200 K for 4.5 ps, cooled it to 1400 K in 9 ps and then to 100 K, and relaxed it. r²SCAN in our DFT code at 500 eV (PAW, Γ point, dipole correction) then relaxed it for up to 12 steps, towards 0.12 eV/Å. Atoms tagged 0 stayed where the potentials put them, and those tagged 2 moved as one body. The undoped stacks' and crystalline oxides' values were calculated beforehand in our DFT code, with the same PAW files. A threshold shift is the vacuum step of a blank, which is the same stack with a layer of HfO₂, less this stack's. The learned potential is poor for open 4f shells, so it melted Y in place of Dy, and only the DFT relaxation tells the two apart. There Dy is trivalent, with its 4f electrons held in the core, so their levels are left out of the gap.", "check_against_measurements": "This method missed its check: for six elements, differences between mean shifts were 0.32 V off, where 0.25 was allowed and predicting no change gives 0.44. That supports a large change's direction, and not its size. The other quantities are unchecked. Measured with Dy alone, in other stacks: about −0.25 V from a 1 nm cap, of which an unknown share reached the interface (Van Elshocht et al., Journal of Vacuum Science and Technology B 27, 209, 2009).", "limits": "There is no silicon channel, gate metal or fixed charge, and the layer was put at the interface by hand. The potentials have no explicit long-range electrostatics. PET-MAD's energies favour large dipoles more than r²SCAN's do, so it probably exaggerates differences between layers. The slab's free faces can set its gap. The melt's height is fixed by an assumed volume for each oxide, which the added thickness mostly repeats.", "note": "This is one small glass. Its step scatters from glass to glass by 0.6 to 1.2 V, depending on the layer, so only the mean of many is a prediction. A state's shares are as our DFT code divides it among the atoms, and another division would give other shares.", "caution": "Some of these results are doubtful; see the notes after them.", "zero_of_the_shifts": "The blank only adds HfO₂ to HfO₂, which should shift nothing, yet its vacuum step lies 0.26 ± 0.05 V from that of the stack with no layer, for an unknown cause. So the zero of these shifts is unsure by about that much, and those from the blank were mostly more negative than the measured ones.", "threshold_shift_of_all_cells_V": {"mean": -0.302, "standard_error": 0.072, "cells": 127, "mean_from_the_stack_with_no_layer": -0.039}, "r2SCAN": {"vacuum_step_hafnia_less_silica_eV": -1.081, "slab_gap_eV": 4.48, "highest_filled_state_shares": {"O": 0.96, "Si": 0.0, "Hf": 0.04, "Dy": 0.0, "Ta": 0.0}, "lowest_empty_state_shares": {"O": 0.39, "Si": 0.0, "Hf": 0.6, "Dy": 0.01, "Ta": 0.0}, "threshold_shift_V": -0.09, "largest_force_left_eV_per_angstrom": 0.074, "dopants": {"Dy": {"effective_coordination_number": 5.83, "oxygen_bond_angstrom": 2.276, "share_of_its_oxygens_on_Si": 0.23, "share_of_its_oxygens_on_Hf": 0.77}, "Ta": {"effective_coordination_number": 5.16, "oxygen_bond_angstrom": 1.951, "share_of_its_oxygens_on_Si": 0.18, "share_of_its_oxygens_on_Hf": 0.73}}, "Si_O_Si_bridges": 44, "oxygens_on_one_Si": 8, "O_O_bonds": 0}, "structure_from_the_learned_potentials": {"cell_angstrom": [10.5, 10.5, 29.0], "elements": "O O O O O Si Si O O O O O O O Si O O Si O O O Si Si Si Si O O Si O O O Si O Si O O O O O O O Si O O O Si O Si O O Si Si O O Si O Si O O Si Si O O O Si O Si O O Si O Si Hf Hf Hf Hf Hf O O O O Hf O O Hf O Hf Hf Hf O O O O Hf O Hf O O O O O O O O O O O O O O O Hf Hf O Hf O Hf O O O Hf O Hf O O O O Hf O Hf O Hf Hf Hf O O O O O O O O O Hf O O Dy O O Dy Dy Ta Dy O O O O Ta Dy Dy O O O O O O", "tags": "1110111100111110000111101000101100000110110110000100000100101100011000012121212121222121221112221112222122112112122122121111221111112122122122111111111111111111111111", "positions_angstrom": [[6.353, 5.019, 18.022], [2.445, 8.37, 10.545], [2.694, 2.185, 11.569], [6.349, 4.383, 5.627], [6.938, 9.117, 8.933], [3.261, 7.578, 14.584], [2.802, 3.888, 11.353], [2.116, 8.291, 15.456], [3.03, 7.819, 5.979], [0.044, 4.913, 8.358], [10.407, 0.44, 9.671], [1.044, 1.465, 13.871], [8.013, 0.363, 10.574], [6.544, 5.574, 11.578], [3.549, 8.566, 11.718], [4.617, 9.996, 6.148], [5.6, 1.878, 5.633], [1.66, 4.864, 8.414], [2.139, 3.711, 7.382], [4.345, 4.305, 11.159], [7.32, 8.217, 11.346], [5.959, 4.063, 11.273], [2.485, 9.235, 9.187], [7.954, 4.515, 5.891], [6.26, 7.023, 10.938], [3.749, 8.804, 8.328], [10.024, 2.492, 7.313], [2.183, 3.877, 5.761], [6.427, 3.39, 9.826], [4.959, 3.397, 7.707], [10.216, 6.953, 14.918], [10.162, 2.265, 13.418], [3.728, 3.622, 5.331], [8.817, 10.15, 6.027], [9.662, 0.844, 5.296], [1.021, 2.878, 5.165], [1.15, 9.013, 8.326], [6.785, 3.48, 15.825], [6.356, 6.665, 9.34], [2.187, 6.271, 7.819], [2.07, 4.43, 9.969], [3.43, 0.954, 10.758], [5.723, 0.973, 8.106], [9.346, 8.622, 9.825], [2.582, 0.306, 9.562], [6.803, 7.678, 8.178], [1.872, 5.429, 5.352], [10.202, 9.527, 8.81], [5.679, 7.827, 7.009], [3.369, 5.988, 14.876], [5.149, 3.364, 6.079], [10.038, 2.383, 5.685], [9.385, 9.998, 7.529], [8.171, 4.303, 7.507], [5.798, 0.552, 6.524], [4.625, 1.766, 10.108], [9.48, 3.697, 8.255], [8.848, 3.365, 5.145], [9.675, 1.738, 11.962], [4.233, 8.568, 6.814], [7.887, 9.266, 10.24], [9.177, 2.834, 9.636], [7.244, 10.468, 6.144], [8.555, 5.945, 5.375], [9.135, 7.288, 6.094], [10.153, 3.845, 13.548], [5.49, 2.402, 8.903], [8.223, 7.359, 7.453], [0.26, 7.228, 6.272], [1.817, 6.752, 6.307], [8.934, 8.699, 5.293], [9.327, 1.391, 10.421], [0.876, 1.4, 23.419], [5.122, 4.878, 19.739], [3.471, 3.151, 22.334], [7.692, 6.576, 18.395], [8.719, 6.65, 22.31], [3.79, 3.217, 20.284], [2.354, 4.899, 22.038], [3.651, 1.615, 18.248], [7.599, 4.901, 22.026], [2.467, 3.16, 17.551], [4.842, 3.155, 23.807], [7.284, 10.145, 23.844], [6.136, 1.399, 23.43], [8.907, 10.083, 19.939], [3.472, 6.652, 22.331], [7.421, 10.421, 18.281], [8.717, 10.15, 22.31], [2.028, 3.148, 23.855], [8.901, 1.32, 17.942], [1.4, 4.355, 18.815], [9.238, 1.634, 14.661], [6.136, 4.9, 23.427], [10.086, 3.15, 23.786], [0.88, 4.898, 23.421], [1.712, 8.393, 18.226], [4.278, 9.717, 17.498], [6.35, 3.195, 19.832], [4.881, 1.407, 21.848], [4.881, 8.401, 21.847], [7.285, 6.65, 23.842], [2.026, 6.651, 23.847], [1.061, 1.506, 18.073], [7.6, 8.4, 22.023], [10.128, 1.404, 21.829], [9.01, 5.004, 18.123], [9.356, 3.099, 20.087], [10.129, 8.404, 21.831], [6.842, 8.476, 18.263], [1.268, 3.261, 15.916], [6.138, 8.398, 23.426], [0.517, 1.143, 15.903], [7.284, 3.152, 23.844], [0.88, 8.401, 23.418], [3.701, 6.55, 20.158], [3.469, 10.154, 22.33], [4.84, 10.154, 23.802], [2.899, 7.967, 13.044], [2.025, 10.151, 23.851], [2.458, 10.325, 18.467], [6.351, 6.54, 19.942], [5.067, 1.643, 19.782], [6.242, 10.44, 19.859], [10.087, 6.652, 23.785], [4.84, 6.652, 23.807], [9.556, 7.852, 17.87], [10.462, 8.329, 19.658], [4.842, 7.683, 11.345], [2.471, 6.354, 18.472], [4.376, 7.223, 17.575], [10.226, 4.968, 19.712], [8.717, 3.151, 22.311], [10.114, 1.23, 19.608], [2.353, 1.403, 22.036], [10.128, 4.899, 21.833], [6.498, 10.086, 16.299], [2.355, 8.404, 22.037], [4.879, 4.905, 21.848], [4.715, 8.279, 14.864], [10.084, 10.156, 23.784], [7.6, 1.4, 22.032], [5.018, 1.244, 14.49], [4.715, 0.972, 16.453], [1.294, 6.149, 16.819], [6.77, 6.88, 16.3], [7.024, 2.156, 14.22], [1.003, 6.622, 19.899], [3.6, 10.204, 20.123], [3.07, 2.285, 14.095], [5.104, 8.402, 19.697], [5.598, 8.328, 16.53], [1.026, 5.119, 14.637], [3.776, 4.743, 18.03], [2.564, 0.819, 16.012], [8.984, 6.714, 20.144], [2.333, 4.248, 12.858], [0.421, 7.861, 16.315], [5.153, 5.027, 16.178], [7.647, 3.26, 17.885], [3.956, 3.099, 16.03], [6.354, 3.162, 12.525], [6.156, 1.529, 17.858], [3.824, 10.217, 11.775], [0.041, 9.8, 16.239], [0.934, 10.169, 19.857]]}, "structure_after_r2SCAN": {"cell_angstrom": [10.5, 10.5, 29.0], "elements": "O O O O O Si Si O O O O O O O Si O O Si O O O Si Si Si Si O O Si O O O Si O Si O O O O O O O Si O O O Si O Si O O Si Si O O Si O Si O O Si Si O O O Si O Si O O Si O Si Hf Hf Hf Hf Hf O O O O Hf O O Hf O Hf Hf Hf O O O O Hf O Hf O O O O O O O O O O O O O O O Hf Hf O Hf O Hf O O O Hf O Hf O O O O Hf O Hf O Hf Hf Hf O O O O O O O O O Hf O O Dy O O Dy Dy Ta Dy O O O O Ta Dy Dy O O O O O O", "tags": "1110111100111110000111101000101100000110110110000100000100101100011000012121212121222121221112221112222122112112122122121111221111112122122122111111111111111111111111", "positions_angstrom": [[6.3, 5.237, 17.776], [2.424, 8.392, 10.494], [2.681, 2.216, 11.544], [6.349, 4.383, 5.627], [6.932, 9.12, 8.919], [3.198, 7.746, 14.476], [2.826, 3.914, 11.317], [2.12, 8.544, 15.358], [3.03, 7.819, 5.979], [0.044, 4.913, 8.358], [10.4, 0.441, 9.676], [0.891, 1.572, 13.877], [7.995, 0.366, 10.54], [6.537, 5.591, 11.578], [3.519, 8.588, 11.663], [4.617, 9.996, 6.148], [5.6, 1.878, 5.633], [1.66, 4.864, 8.414], [2.139, 3.711, 7.382], [4.376, 4.295, 11.134], [7.288, 8.238, 11.338], [5.994, 4.073, 11.223], [2.486, 9.277, 9.162], [7.954, 4.515, 5.891], [6.236, 7.038, 10.939], [3.749, 8.804, 8.328], [10.024, 2.492, 7.313], [2.183, 3.877, 5.761], [6.451, 3.413, 9.772], [4.959, 3.397, 7.707], [10.231, 7.252, 14.632], [10.061, 2.4, 13.358], [3.728, 3.622, 5.331], [8.817, 10.15, 6.027], [9.662, 0.844, 5.296], [1.021, 2.878, 5.165], [1.15, 9.013, 8.326], [6.684, 3.615, 15.619], [6.341, 6.676, 9.342], [2.187, 6.271, 7.819], [2.09, 4.451, 9.947], [3.431, 0.982, 10.744], [5.723, 0.973, 8.106], [9.335, 8.621, 9.816], [2.587, 0.35, 9.528], [6.803, 7.678, 8.178], [1.872, 5.429, 5.352], [10.202, 9.527, 8.81], [5.679, 7.827, 7.009], [3.272, 6.161, 14.778], [5.149, 3.364, 6.079], [10.038, 2.383, 5.685], [9.385, 9.998, 7.529], [8.171, 4.303, 7.507], [5.798, 0.552, 6.524], [4.637, 1.793, 10.108], [9.48, 3.697, 8.255], [8.848, 3.365, 5.145], [9.607, 1.761, 11.944], [4.233, 8.568, 6.814], [7.878, 9.268, 10.227], [9.17, 2.839, 9.625], [7.244, 10.468, 6.144], [8.555, 5.945, 5.375], [9.135, 7.288, 6.094], [10.139, 3.98, 13.393], [5.5, 2.406, 8.895], [8.223, 7.359, 7.453], [0.26, 7.228, 6.272], [1.817, 6.752, 6.307], [8.934, 8.699, 5.293], [9.304, 1.395, 10.404], [0.78, 1.639, 23.162], [5.058, 5.129, 19.489], [3.374, 3.389, 22.077], [7.628, 6.811, 18.14], [8.622, 6.889, 22.054], [3.706, 3.462, 20.014], [2.258, 5.137, 21.781], [3.612, 1.818, 18.092], [7.503, 5.14, 21.769], [2.445, 3.38, 17.416], [4.745, 3.393, 23.55], [7.187, 10.383, 23.587], [6.039, 1.637, 23.173], [8.819, 10.338, 19.688], [3.375, 6.89, 22.074], [7.376, 10.646, 18.051], [8.62, 10.388, 22.053], [1.931, 3.386, 23.598], [8.921, 1.528, 17.622], [1.336, 4.624, 18.601], [9.108, 1.877, 14.63], [6.04, 5.138, 23.17], [9.989, 3.388, 23.529], [0.784, 5.136, 23.164], [1.659, 8.6, 18.034], [4.257, 9.913, 17.317], [6.291, 3.447, 19.6], [4.784, 1.645, 21.592], [4.785, 8.639, 21.59], [7.188, 6.889, 23.585], [1.93, 6.889, 23.591], [1.004, 1.831, 17.975], [7.504, 8.638, 21.766], [10.032, 1.642, 21.572], [8.953, 5.247, 17.86], [9.241, 3.337, 19.815], [10.032, 8.643, 21.574], [6.794, 8.724, 18.006], [1.258, 3.49, 15.755], [6.041, 8.636, 23.169], [0.299, 1.42, 15.913], [7.188, 3.39, 23.587], [0.783, 8.64, 23.161], [3.628, 6.796, 19.903], [3.373, 10.392, 22.073], [4.744, 10.392, 23.545], [2.76, 8.023, 12.943], [1.929, 10.389, 23.594], [2.376, 10.55, 18.209], [6.277, 6.79, 19.676], [5.03, 1.875, 19.566], [6.189, 10.658, 19.627], [9.99, 6.89, 23.528], [4.744, 6.89, 23.55], [9.486, 8.077, 17.632], [10.395, 8.559, 19.424], [4.807, 7.67, 11.349], [2.386, 6.584, 18.258], [4.358, 7.437, 17.304], [10.145, 5.207, 19.466], [8.621, 3.39, 22.054], [10.044, 1.47, 19.4], [2.256, 1.641, 21.779], [10.032, 5.137, 21.576], [6.443, 10.348, 16.032], [2.259, 8.642, 21.78], [4.782, 5.143, 21.591], [4.674, 8.44, 14.623], [9.988, 10.394, 23.527], [7.503, 1.638, 21.776], [4.81, 1.388, 14.327], [4.632, 1.184, 16.299], [1.164, 6.379, 16.617], [6.756, 7.104, 16.061], [6.898, 2.128, 14.151], [0.917, 6.854, 19.682], [3.515, 10.415, 19.886], [2.875, 2.442, 14.074], [5.018, 8.658, 19.429], [5.573, 8.543, 16.285], [0.959, 5.332, 14.451], [3.716, 5.002, 17.799], [2.442, 1.03, 16.023], [8.899, 6.948, 19.891], [2.33, 4.336, 12.79], [0.375, 8.094, 16.098], [5.102, 5.21, 15.953], [7.595, 3.488, 17.662], [3.918, 3.276, 15.906], [6.451, 3.132, 12.41], [6.126, 1.747, 17.66], [3.839, 10.221, 11.712], [0.029, 10.042, 16.173], [0.843, 10.399, 19.602]]}, "notes_on_the_results": {"known_limit": "Where our DFT code holds a lanthanide's 4f shell in the core, it uses pslibrary's PAW files with an added f projector. That projector was set by agreement with VASP, so a repeat in VASP isn't wholly independent. "}, "run_times": ["melt and quench of 2 cells with the learned potential PET-MAD, 64 runs (166 atoms): 2,088 to 6,981 s each on 4 vCPUs (AMD EPYC, Intel Xeon).", "r²SCAN relaxation in our DFT code, 127 runs (166 atoms): 126 to 1,321 s each on 16 vCPUs (AMD EPYC, Intel Xeon).", "HSE06 single point in our DFT code, 4 runs (166 atoms): 553 to 970 s each on 16 vCPUs (AMD EPYC, Intel Xeon)."]}